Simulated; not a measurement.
{"formula": "Y3Sc2Ag3", "space_group": "Immm", "property": "Bader charges", "method": {"name": "r²SCAN, with Bader's analysis of the density", "program": "our DFT code", "known_error": "In our tests on over 100 crystals, our DFT code's and VASP's mean charges of an element differed by 0.01 e in the median, and by about 0.3 e at most, in perchlorates, where our DFT code's match a calculation with all the electrons."}, "notes": ["Sites are numbered by element in the order of the structure's list, and are given only where an element's atoms differ by 0.05 e or more.", "A Bader charge is not an oxidation state: in a salt it's usually smaller, and in an alloy it also counts how the atoms share the space.", "Our own script averages the atoms' charges, and gives any maximum of the density on a bond between two like atoms of a non-metal or metalloid to those atoms.", "Electrons between the atoms, as in an electride, count as an atom's unless the density has a maximum there."], "caution": "Some of these results are doubtful; see the notes after them.", "values": {"mean_charges_e": {"Y": 1.45, "Sc": null, "Ag": -1.81}, "charges_of_unlike_sites_e": {"Y1": 1.59, "Y2": 1.38, "Ag1": -1.52, "Ag2": -1.95}, "mean_basin_volumes_Å3": {"Y": 18.4, "Sc": 18.3, "Ag": 32.1}, "electrons_outside_the_atoms_per_formula_unit": null}, "structure": {"cell": {"a": 3.571, "b": 5.129, "c": 21.085}, "sites": [["Y", "2a", 0, 0, 0], ["Y", "4j", 0.5, 0, 0.3771], ["Sc", "4i", 0, 0, 0.2326], ["Ag", "2c", 0.5, 0.5, 0], ["Ag", "4j", 0.5, 0, 0.1241]], "relaxed_in": "r²SCAN", "starting_structure": "a calculated one from the Alexandria database"}, "ground_state": {"method": "r²SCAN", "program": "our DFT code", "energy_above_hull_meV_per_atom": 23, "magnetic_order": "none"}, "notes_on_the_results": {"notes": ["The density has maxima away from the nuclei, whose 0.62 electrons per formula unit belong to no atom.", "Some are so faint that a small change of the density could remove them. Sc has +0.84 e with them and about +0.63 without, so its charge is not settled.", "The basins leave out 3% of the cell, where the density is under 0.001 electrons per bohr³ or belongs to no atom."]}, "run_times": {"this_property": ["Our DFT code, r²SCAN single point with Bader charges (8 atoms, 512 k-points): 41 s on 4 vCPUs (AMD EPYC)."]}}